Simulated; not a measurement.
{"formula": "CuZnCoF6", "space_group": "C2/c", "property": "effective masses", "method": {"name": "r²SCAN+U without spin–orbit coupling or phonons, as the bare bands' conductivity masses, averaged over each edge's carriers at 300 K", "program": "The DFT code and BoltzTraP2 26.3.1"}, "notes": ["A carrier's mass is the harmonic mean over directions.", "The distance to the next band is the least at one k-point, among the states within 0.1 eV of the edge.", "The moments are held in their order, which a real crystal may have lost at 300 K. Another order, even of nearly the same energy, can halve or double a heavy mass.", "Values are capped at 50 mₑ. A heavier mass is only rough, and the interpolation's noise can make it far too light.", "These masses can depend strongly on the U, and with the same U two codes differed by a quarter in one of our tests. Real carriers in such a crystal may hop as small polarons, which are left out.", "The remaining notes are on the crystal's structure and ground state.", "r²SCAN+U can choose the wrong magnetic order, or give one to a crystal that really has none."], "caution": "Some of these results are doubtful; see the notes after them.", "structure": {"cell": {"a": 5.088, "b": 9.118, "c": 8.843, "beta": 91.4}, "sites": [["Cu", "4a", 0, 0, 0], ["Zn", "4e", 0, 0.3217, 0.25], ["Co", "4e", 0, 0.653, 0.25], ["F", "8f", 0.1622, 0.1492, 0.3767], ["F", "8f", 0.1791, 0.4908, 0.3724], ["F", "8f", 0.1809, 0.1849, 0.8648]], "relaxed_in": "r²SCAN+U (U = 2.3 eV on Co)", "starting_structure": "a calculated one from the Alexandria database"}, "values": {"electron_mass_mₑ": 7.0, "electron_masses_by_direction_mₑ": {"at 23° from [101]": 2.6, "at 8° from [10−1]": 24, "along b": "over 50"}, "electron_density_of_states_mass_mₑ": 12, "effective_density_of_conduction_states_at_300_K_per_cm3": 1.1e+21, "distance_to_the_next_conduction_band_of_its_spin_eV": 0.0, "hole_mass_mₑ": 20, "hole_masses_by_direction_mₑ": {"at 3° from the normal to the ab plane": 7.7, "at 3° from a": "over 50", "along b": "over 50"}, "hole_density_of_states_mass_mₑ": 15, "effective_density_of_valence_states_at_300_K_per_cm3": 1.5e+21, "distance_to_the_next_valence_band_of_its_spin_eV": 0.0}, "ground_state": {"method": "r²SCAN+U", "program": "dft", "energy_above_hull_meV_per_atom": 49, "magnetic_order": "antiferromagnetic", "kind_of_order_is_decided_in_this_method": false}, "notes_on_the_results": {"notes": ["Electrons: 2.58 mₑ at 23° from [101], 24.5 at 8° from [10−1] and over 7000 along b, with a harmonic mean of 7.00. Their density-of-states mass, with all bands and valleys, is 12.4 mₑ. At the edge's own wavevector, the next band of its spin lies 0.15 eV higher. Among the states within 0.1 eV of the edge, that vertical distance falls to zero.", "Holes: 7.66 mₑ at 3° from the normal to the ab plane, 69 at 3° from a and 120 along b, with a harmonic mean of 19.6. Their density-of-states mass, with all bands and valleys, is 15.0 mₑ. At the edge's own wavevector, the next band of its spin lies 0.18 eV lower. Among the states within 0.1 eV of the edge, that vertical distance falls to zero.", "The gap of these bands, 1.14 eV, is well under HSE06's, 3.33, but HSE06 can overstate the gaps of such compounds, so either may be the nearer.", "The magnetic cell is twice as large as the crystal's primitive cell. That folds the bands, so the next band can be the same one, brought from another wavevector.", "The remaining notes are on the crystal's structure and ground state.", "The crystal's relaxation began in space group P-31c with 18 atoms in the primitive cell, and didn't keep that symmetry.", "The magnetic order is undecided, since the lowest states are too close to rank with confidence.", "The crystal has moments on Cu, which has no U, and in our tests on such compounds the gap in r²SCAN+U was typically a third of HSE06's."], "on_the_method": {"known_error": "We have no test on magnets or on bands as narrow as its electrons' and holes', whose masses depend strongly on the functional and the U, and whose real carriers often hop as small polarons."}}, "run_times": {"this_property": ["r²SCAN+U single point with band energies, 8 runs (36 atoms, 160 k-points, spin-polarised): from 40 s (bands at 46 k-points) to 2.5 min (bands at 256 k-points) on 16 vCPUs (AMD EPYC), summing to 13 min.", "BoltzTraP2, band interpolation and Boltzmann transport (36 atoms, 16 bands, 429 irreducible k-points): 7 s on 4 vCPUs (Intel Xeon).", "Together these used 3.5 vCPU-hours."]}}